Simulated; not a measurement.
{"formula": "Rb2MnCl2F2", "space_group": "I4/mmm", "property": "refractive index and optical absorption", "method": {"name": "r²SCAN+U by independent particles, moved to HSE06's gap, without excitons, local fields, phonons or spin–orbit coupling", "program": "dft", "known_error": "We have no test on magnets, and in our tests on 54 other crystals with direct gaps over 1.2 eV, it missed the refractive index measured below the gap by 3% on average."}, "notes": ["In a magnet one shift for all transitions is crude, and those within an ion's own shell, which colour many such crystals, are missing.", "The onsets share the error of HSE06's gap. We have no test on such salts of divalent manganese, and in our tests on ten ionic halides without moments, to which it gave 4 to 6 eV, HSE06 was 1.1 to 2.6 eV narrower than the measured band gap.", "The remaining notes are on the crystal's structure and ground state.", "In our tests on five chlorides and bromides, the gap in r²SCAN with a U was up to 1.5 eV too narrow. We have tested no fluoride, whose gap may be several eV too narrow.", "r²SCAN+U can choose the wrong magnetic order, or give one to a crystal that really has none."], "structure": {"cell": {"a": 4.462, "c": 15.764}, "sites": [["Rb", "4e", 0, 0, 0.3728], ["Mn", "2a", 0, 0, 0], ["Cl", "4e", 0, 0, 0.1588], ["F", "4c", 0, 0.5, 0]], "relaxed_in": "r²SCAN+U (U = 1.7 eV on Mn)", "starting_structure": "a calculated one from the Alexandria database"}, "values": {"refractive_index_at_long_wavelengths": 1.6, "electronic_permittivity": 2.55, "refractive_index_at_589_nm": 1.61, "refractive_index_at_589_nm_by_polarisation": {"across c": 1.6, "along c": 1.64}, "birefringence_at_long_wavelengths": 0.038, "birefringence_at_589_nm": 0.041, "abbe_number": 56, "onset_of_direct_absorption_at_1_per_μm_eV": 6.15, "onset_above_band_gap_eV": 0.52, "onset_of_direct_absorption_at_10_per_μm_eV": 7.15, "direct_absorption_at_589_nm_per_μm": 0, "efficiency_of_an_ideal_solar_cell_0.5_μm_thick_by_direct_absorption_percent": 0.0}, "ground_state": {"method": "r²SCAN+U", "program": "dft", "energy_above_hull_meV_per_atom": 17, "magnetic_order": "antiferromagnetic"}, "notes_on_the_results": {"notes": ["Every transition is moved up by 0.81 eV, which makes the least direct gap 5.80 eV, as in HSE06. The band gap in HSE06 is 5.62 eV, and without phonons nothing is absorbed between the two.", "The transition across r²SCAN+U's least direct gap is forbidden or nearly so: its Kane energy 2|p|²/m is under 0.01 eV. The first transition at that point whose mean Kane energy is 1 eV or more lies 0.95 eV higher.", "Direct absorption that is under 1 per μm, but can still matter in a thick piece, begins at the least direct gap of 5.80 eV.", "Some polarisation reaches 1 per μm at 6.12 eV, and each has done so by 6.44 eV. But they don't all reach it at once until 6.60 eV. By axis, it is first reached at 6.45 eV across c and 6.12 eV along c.", "Up to 13 eV, the mean ε₂, smoothed by 0.1 eV, has peaks of 1.4 at 7.8 eV, 1.9 at 8.4 eV, 2.8 at 10.1 eV and 3.1 at 12.1 eV."]}, "run_times": {"this_property": ["HSE06 single point with band energies (14 atoms, 3×3×3 k-mesh, bands at 5 k-points, spin-polarised): 33 s on 16 vCPUs (Intel Xeon).", "r²SCAN+U single point with independent-particle optics (14 atoms, 144 k-points, 36-point k-mesh for the optics, 130 bands, k·p interpolation between the k-points, spin-polarised): 80 s on 16 vCPUs (Intel Xeon).", "r²SCAN+U single point with independent-particle optics (14 atoms, 144 k-points, 1 k-point for the optics, 45 empty bands, spin-polarised): 30 s on 16 vCPUs (Intel Xeon).", "Together these used 38 vCPU-minutes."]}}